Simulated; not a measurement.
{"series": "Wet etching by HF, with no further water molecules: SiF₃ bound to another Si through O", "what_changes": "the group that leaves", "about": "These values are gathered from the members' own records, and the series may have further members that aren't given here. A pair of members is compared in the methods that have both. The methods disagree on it if two put it in opposite orders, each by more than any stated margin, and it's otherwise too close to tell if one is within that margin. Signs are counted likewise. A percentage is null where the mean size is within the margin. Agreement between methods doesn't show that they're right.", "quantities": [{"quantity": "the free-energy barrier at 25 °C, in kJ/mol, as the largest rise from the separate reactants, their complex or an intermediate", "methods_and_checks": ["Each cluster is a free molecule, whose name gives the bond that breaks after a dash, or as atoms 1 and 2 of its SMILES, and one step's rate isn't a film's etch rate. The functionals' values are def2-TZVPD single points by PySCF 2.15.1, in SMD water unless another continuum is named, on B3LYP-D4's structures, which a learned potential proposed, and with B3LYP-D4's vibrations. Any CCSD(T) is Psi4 1.11's DLPNO, with MP2's correction to the basis limit and ωB97M-V's solvation. The separate reactants are the cluster alone, and the etchant with its waters, each at 1 mol/L but for water, which is pure. Every method's barrier is along the path whose top is the lowest found by ωB97M-V, though it may start from a minimum beside that path, and every method's highest free energy is on that same path, which needn't be the lowest by the other methods. These calculations missed their check against measurements. ωB97M-V's barriers are 13 kJ/mol (17%) off on average for molecules in water, and order 49 of 53 clearly different pairs rightly, but its differences are about as far off as the measured ones are large. Against films' etch rates it's 27 kJ/mol (30%) off for Si, Ge and their compounds, and 44 (54%) too low for metals' oxides. It orders only 24 of 35 clear pairs of films rightly, and wrongly makes nitride faster than silica in dilute HF, and Ge slower than Si in H₂O₂."], "members": [{"member": "SiF₃–OSiH₃", "note": "Associative.", "ωB97M-V": 102.0, "PBE0-D3(BJ)": 101.4, "r²SCAN-D4": 92.6, "LC-ωPBE-D3(BJ)": 102.2, "CCSD(T)": 114.6, "ωB97M-V in C-PCM": 105.7}, {"member": "SiF₃–OSi(OH)₃", "note": "Associative.", "ωB97M-V": 101.8, "PBE0-D3(BJ)": 101.2, "r²SCAN-D4": 91.7, "LC-ωPBE-D3(BJ)": 101.6, "CCSD(T)": 115.2, "ωB97M-V in C-PCM": 105.2}], "agreement": {"margin": 4.0, "all methods": {"on_each_member's_sign": {"agree": 2, "disagree": 0}, "on_each_pair's_order": {"agree": 0, "disagree": 0, "too_close_to_tell": 1}}, "PBE0-D3(BJ) against ωB97M-V": {"on_each_member's_sign": {"agree": 2, "disagree": 0}, "on_each_pair's_order": {"agree": 0, "disagree": 0, "too_close_to_tell": 1}, "mean_difference": -0.6, "mean_absolute_difference_as_percent_of_the_mean_size": 0.6, "mean_absolute_difference_in_changes_between_members_as_percent_of_their_mean_size": null}, "r²SCAN-D4 against ωB97M-V": {"on_each_member's_sign": {"agree": 2, "disagree": 0}, "on_each_pair's_order": {"agree": 0, "disagree": 0, "too_close_to_tell": 1}, "mean_difference": -9.75, "mean_absolute_difference_as_percent_of_the_mean_size": 9.6, "mean_absolute_difference_in_changes_between_members_as_percent_of_their_mean_size": null}, "LC-ωPBE-D3(BJ) against ωB97M-V": {"on_each_member's_sign": {"agree": 2, "disagree": 0}, "on_each_pair's_order": {"agree": 0, "disagree": 0, "too_close_to_tell": 1}, "mean_difference": 0.0, "mean_absolute_difference_as_percent_of_the_mean_size": 0.2, "mean_absolute_difference_in_changes_between_members_as_percent_of_their_mean_size": null}, "CCSD(T) against ωB97M-V": {"on_each_member's_sign": {"agree": 2, "disagree": 0}, "on_each_pair's_order": {"agree": 0, "disagree": 0, "too_close_to_tell": 1}, "mean_difference": 13.0, "mean_absolute_difference_as_percent_of_the_mean_size": 12.8, "mean_absolute_difference_in_changes_between_members_as_percent_of_their_mean_size": null}, "ωB97M-V in C-PCM against ωB97M-V": {"on_each_member's_sign": {"agree": 2, "disagree": 0}, "on_each_pair's_order": {"agree": 0, "disagree": 0, "too_close_to_tell": 1}, "mean_difference": 3.55, "mean_absolute_difference_as_percent_of_the_mean_size": 3.5, "mean_absolute_difference_in_changes_between_members_as_percent_of_their_mean_size": null}}}, {"quantity": "the path's highest free energy above the separate reactants at 25 °C, in kJ/mol", "methods_and_checks": ["Each cluster is a free molecule, whose name gives the bond that breaks after a dash, or as atoms 1 and 2 of its SMILES, and one step's rate isn't a film's etch rate. The functionals' values are def2-TZVPD single points by PySCF 2.15.1, in SMD water unless another continuum is named, on B3LYP-D4's structures, which a learned potential proposed, and with B3LYP-D4's vibrations. Any CCSD(T) is Psi4 1.11's DLPNO, with MP2's correction to the basis limit and ωB97M-V's solvation. The separate reactants are the cluster alone, and the etchant with its waters, each at 1 mol/L but for water, which is pure. Every method's barrier is along the path whose top is the lowest found by ωB97M-V, though it may start from a minimum beside that path, and every method's highest free energy is on that same path, which needn't be the lowest by the other methods. These calculations missed their check against measurements. ωB97M-V's barriers are 13 kJ/mol (17%) off on average for molecules in water, and order 49 of 53 clearly different pairs rightly, but its differences are about as far off as the measured ones are large. Against films' etch rates it's 27 kJ/mol (30%) off for Si, Ge and their compounds, and 44 (54%) too low for metals' oxides. It orders only 24 of 35 clear pairs of films rightly, and wrongly makes nitride faster than silica in dilute HF, and Ge slower than Si in H₂O₂."], "members": [{"member": "SiF₃–OSiH₃", "ωB97M-V": 102.0, "PBE0-D3(BJ)": 101.4, "r²SCAN-D4": 92.6, "LC-ωPBE-D3(BJ)": 102.2, "CCSD(T)": 114.6, "ωB97M-V in C-PCM": 105.7}, {"member": "SiF₃–OSi(OH)₃", "ωB97M-V": 101.8, "PBE0-D3(BJ)": 101.2, "r²SCAN-D4": 91.7, "LC-ωPBE-D3(BJ)": 101.6, "CCSD(T)": 115.2, "ωB97M-V in C-PCM": 105.2}], "agreement": {"margin": 4.0, "all methods": {"on_each_member's_sign": {"agree": 2, "disagree": 0}, "on_each_pair's_order": {"agree": 0, "disagree": 0, "too_close_to_tell": 1}}, "PBE0-D3(BJ) against ωB97M-V": {"on_each_member's_sign": {"agree": 2, "disagree": 0}, "on_each_pair's_order": {"agree": 0, "disagree": 0, "too_close_to_tell": 1}, "mean_difference": -0.6, "mean_absolute_difference_as_percent_of_the_mean_size": 0.6, "mean_absolute_difference_in_changes_between_members_as_percent_of_their_mean_size": null}, "r²SCAN-D4 against ωB97M-V": {"on_each_member's_sign": {"agree": 2, "disagree": 0}, "on_each_pair's_order": {"agree": 0, "disagree": 0, "too_close_to_tell": 1}, "mean_difference": -9.75, "mean_absolute_difference_as_percent_of_the_mean_size": 9.6, "mean_absolute_difference_in_changes_between_members_as_percent_of_their_mean_size": null}, "LC-ωPBE-D3(BJ) against ωB97M-V": {"on_each_member's_sign": {"agree": 2, "disagree": 0}, "on_each_pair's_order": {"agree": 0, "disagree": 0, "too_close_to_tell": 1}, "mean_difference": 0.0, "mean_absolute_difference_as_percent_of_the_mean_size": 0.2, "mean_absolute_difference_in_changes_between_members_as_percent_of_their_mean_size": null}, "CCSD(T) against ωB97M-V": {"on_each_member's_sign": {"agree": 2, "disagree": 0}, "on_each_pair's_order": {"agree": 0, "disagree": 0, "too_close_to_tell": 1}, "mean_difference": 13.0, "mean_absolute_difference_as_percent_of_the_mean_size": 12.8, "mean_absolute_difference_in_changes_between_members_as_percent_of_their_mean_size": null}, "ωB97M-V in C-PCM against ωB97M-V": {"on_each_member's_sign": {"agree": 2, "disagree": 0}, "on_each_pair's_order": {"agree": 0, "disagree": 0, "too_close_to_tell": 1}, "mean_difference": 3.55, "mean_absolute_difference_as_percent_of_the_mean_size": 3.5, "mean_absolute_difference_in_changes_between_members_as_percent_of_their_mean_size": null}}}, {"quantity": "the free energy of the whole reaction with the neutral reagent, between separate molecules with no explicit water at 25 °C, in kJ/mol", "methods_and_checks": ["Each cluster is a free molecule, whose name gives the bond that breaks after a dash, or as atoms 1 and 2 of its SMILES, and one step's rate isn't a film's etch rate. The functionals' values are def2-TZVPD single points by PySCF 2.15.1, in SMD water unless another continuum is named, on B3LYP-D4's structures, which a learned potential proposed, and with B3LYP-D4's vibrations. Any CCSD(T) is Psi4 1.11's DLPNO, with MP2's correction to the basis limit and ωB97M-V's solvation. The separate reactants are the cluster alone, and the etchant with its waters, each at 1 mol/L but for water, which is pure.", "Against eight measured equilibria, ωB97M-V's net reactions are 28 kJ/mol (109%) too favourable for the four in which HF replaces a borate's OH, and 6 (47%) off on average for the rest.", "Against the NBS tables (Wagman et al., J. Phys. Chem. Ref. Data 11, Suppl. 2, 1982), ωB97M-V in SMD hydrates a lone HF 14 kJ/mol (43%) too weakly, and a water 4 kJ/mol (16%) too strongly, which by itself makes the side with HF too high."], "members": [{"member": "SiF₃–OSiH₃", "ωB97M-V": -10.3, "PBE0-D3(BJ)": -9.0, "r²SCAN-D4": -14.7, "LC-ωPBE-D3(BJ)": -5.9, "CCSD(T)": -10.4, "ωB97M-V in C-PCM": -7.1}, {"member": "SiF₃–OSi(OH)₃", "ωB97M-V": -12.5, "PBE0-D3(BJ)": -11.0, "r²SCAN-D4": -15.7, "LC-ωPBE-D3(BJ)": -8.5, "CCSD(T)": -12.9, "ωB97M-V in C-PCM": -8.7}], "agreement": {"margin": 4.0, "all methods": {"on_each_member's_sign": {"agree": 2, "disagree": 0}, "on_each_pair's_order": {"agree": 0, "disagree": 0, "too_close_to_tell": 1}}, "PBE0-D3(BJ) against ωB97M-V": {"on_each_member's_sign": {"agree": 2, "disagree": 0}, "on_each_pair's_order": {"agree": 0, "disagree": 0, "too_close_to_tell": 1}, "mean_difference": 1.4, "mean_absolute_difference_as_percent_of_the_mean_size": 12.3, "mean_absolute_difference_in_changes_between_members_as_percent_of_their_mean_size": null}, "r²SCAN-D4 against ωB97M-V": {"on_each_member's_sign": {"agree": 2, "disagree": 0}, "on_each_pair's_order": {"agree": 0, "disagree": 0, "too_close_to_tell": 1}, "mean_difference": -3.8, "mean_absolute_difference_as_percent_of_the_mean_size": 33.3, "mean_absolute_difference_in_changes_between_members_as_percent_of_their_mean_size": null}, "LC-ωPBE-D3(BJ) against ωB97M-V": {"on_each_member's_sign": {"agree": 2, "disagree": 0}, "on_each_pair's_order": {"agree": 0, "disagree": 0, "too_close_to_tell": 1}, "mean_difference": 4.2, "mean_absolute_difference_as_percent_of_the_mean_size": 36.8, "mean_absolute_difference_in_changes_between_members_as_percent_of_their_mean_size": null}, "CCSD(T) against ωB97M-V": {"on_each_member's_sign": {"agree": 2, "disagree": 0}, "on_each_pair's_order": {"agree": 0, "disagree": 0, "too_close_to_tell": 1}, "mean_difference": -0.25, "mean_absolute_difference_as_percent_of_the_mean_size": 2.2, "mean_absolute_difference_in_changes_between_members_as_percent_of_their_mean_size": null}, "ωB97M-V in C-PCM against ωB97M-V": {"on_each_member's_sign": {"agree": 2, "disagree": 0}, "on_each_pair's_order": {"agree": 0, "disagree": 0, "too_close_to_tell": 1}, "mean_difference": 3.5, "mean_absolute_difference_as_percent_of_the_mean_size": 30.7, "mean_absolute_difference_in_changes_between_members_as_percent_of_their_mean_size": null}}}]}